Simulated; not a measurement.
{"formula": "Nb5MnRu6", "space_group": "Immm", "property": "Bader charges", "method": {"name": "r²SCAN, with Bader's analysis of the density", "program": "our DFT code", "known_error": "In our tests on over 100 crystals, our DFT code's and VASP's mean charges of an element differed by 0.01 e in the median, and by about 0.3 e at most, in perchlorates, where our DFT code's match a calculation with all the electrons."}, "notes": ["Sites are numbered by element in the order of the structure's list, and are given only where an element's atoms differ by 0.05 e or more.", "A Bader charge is not an oxidation state: in a salt it's usually smaller, and in an alloy it also counts how the atoms share the space.", "Our own script averages the atoms' charges, and gives any maximum of the density on a bond between two like atoms of a non-metal or metalloid to those atoms.", "Electrons between the atoms, as in an electride, count as an atom's unless the density has a maximum there.", "The remaining notes are on the crystal's structure and ground state.", "r²SCAN can give a metal moments that are too large, or that the real one lacks, and can choose the wrong order."], "structure": {"cell": {"a": 4.396, "b": 6.427, "c": 13.136}, "sites": [["Nb", "2a", 0, 0, 0], ["Nb", "4i", 0, 0, 0.3357], ["Nb", "4j", 0.5, 0, 0.1577], ["Mn", "2d", 0.5, 0, 0.5], ["Ru", "4h", 0, 0.2407, 0.5], ["Ru", "8l", 0, 0.2557, 0.17]], "relaxed_in": "r²SCAN", "starting_structure": "a calculated one from the Alexandria database"}, "values": {"mean_charges_e": {"Nb": 1.17, "Mn": 0.65, "Ru": -1.08}, "charges_of_unlike_sites_e": {"Nb1": 1.06, "Nb2": 1.23, "Nb3": 1.17}, "mean_basin_volumes_Å3": {"Nb": 13.1, "Mn": 11.1, "Ru": 18.2}}, "ground_state": {"method": "r²SCAN", "program": "our DFT code", "energy_above_hull_meV_per_atom": 20, "magnetic_order": "antiferromagnetic"}, "run_times": {"this_property": ["Our DFT code, r²SCAN single point with Bader charges (24 atoms, 240 k-points, spin-polarised): 72 s on 16 vCPUs (AMD EPYC)."]}}